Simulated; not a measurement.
{"formula": "Pt3In", "space_group": "Pm-3m", "property": "optical response and colour of a metal", "method": {"name": "r²SCAN", "program": "dft", "known_error": "In our tests on 21 metals, its reflectance near 633 nm missed the measured one by 4 percentage points in the median, but by 19 to 28 in copper, TiN and AuAl₂, and in an earlier test by 38 in VN."}, "notes": ["The spectrum is that of independent particles, without local fields or spin–orbit coupling. The free electrons' damping isn't calculated, but taken as 0.1 eV. The transitions between bands are smeared by 0.1 eV, and their lifetimes, which would smooth peaks and dips, are left out.", "A reflectance is a flat surface's at normal incidence, and the colour is that of its mirror reflection in daylight. They and ε are means over polarisations. The film is free-standing and has that mean ε, and the sunlight is AM1.5G. The sphere is far smaller than the wavelength, and a value for a range is a mean over photon energy.", "The lowest plasmon is taken as the first energy at which ε₁ rises through zero with an ε₂ under 2, or under 5 if that zero is sharp. The strongest peak of energy loss can lie far higher. Over 8 eV ε₁ often grazes zero, so the plasmon can be many eV wide, and another zero could have counted. Its energy hasn't been tested against measurement."], "caution": "The crystal's structure or ground state is in some doubt; see the notes after the results.", "structure": {"cell": {"a": 4.014}, "sites": [["Pt", "3c", 0, 0.5, 0.5], ["In", "1a", 0, 0, 0]], "relaxed_in": "r²SCAN", "starting_structure": "a measured one from the Crystallography Open Database"}, "values": {"unscreened_plasma_energy_of_free_electrons_eV": 4.97, "lowest_plasmon_eV": 22.95, "interband_onset_eV": null, "reflectance_percent": {"450 nm": 60, "550 nm": 70, "633 nm": 64, "650 nm": 63}, "permittivity_at_633_nm": {"ε1": 3.1, "ε2": 42}, "interband_ε2": {"0.5 eV": 19, "0.75 eV": 31, "1 eV": 31, "1.25 eV": 22, "1.5 eV": 27, "2 eV": 42, "3 eV": 14, "5 eV": 7.2}, "colour_CIELAB": {"L*": 86, "a*": -5, "b*": 7, "C*": 8}, "sunlight_absorbed_by_an_opaque_piece_percent": 38, "daylight_through_a_10_nm_film_percent": 12, "absorption_of_a_small_sphere_in_water_um2_per_um3": {"400 to 700 nm": 12, "700 to 1350 nm": 4.0}, "mean_interband_ε2_from_800_to_2500_nm": 27}, "ground_state": {"method": "r²SCAN", "program": "dft", "energy_above_hull_meV_per_atom": 0, "magnetic_order": "none"}, "notes_on_the_results": {"notes": ["The mean ε₁ first rises through zero at 0.98 eV, but with an ε₂ of 33 that is too damped to count as a plasmon. The lowest zero that is sharp, or has little loss, is the plasmon at 22.95 eV.", "Up to 8 eV, the mean ε₂ of the transitions between bands has local peaks of 31 at 0.9 eV, 42 at 2.0 eV and 6.9 at 6.6 eV. It is already over 1 at 0.3 eV, the lowest energy that is looked at, so no onset is given. A clear window, in which it stays under 1 just above the plasmon, is looked for only where the plasmon lies under 5 eV.", "Between 0.5 and 5 eV, a small sphere of it in water absorbs with its most prominent peak at 4.44 eV, where its cross-section for each volume is 69 μm² per μm³ and ε is −1.5 + 6.3i. The sphere's plasmon needs ε₁ near −3.5 and a small ε₂.", "The remaining notes are on the crystal's structure and ground state.", "Learned potentials relaxed some other structures of this formula and put them higher, and DFT didn't calculate them, so one may still be lower."]}, "run_times": {"this_property": ["r²SCAN single point with independent-particle optics (4 atoms, 11×11×11 k-mesh, 36 empty bands): 2.1 min on 4 vCPUs (Intel Xeon)."]}}